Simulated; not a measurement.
{"fragment": "CH3CH2OH", "formula": "C2H6O", "covered_by": "Br*, 6 in the cell, or 5.3 a nm²", "face": "Mo(110)", "about": "Part of a network of reactions for the thermal atomic layer deposition of Mo on itself. The slab was cut from the crystal at rev-vdW-DF2's lattice (a = 3.149 Å), and is 6.7 Å thick, with its lowest 50% of atoms held. In rev-vdW-DF2's tests of this slab with Cl, CO and an adatom, a finer k-mesh than the energies' moved an energy of adsorption by up to 0.03 eV (1.5%), a wider cell (where the site was the same) by 0.02 eV (0.8%), and more held layers by 0.02 eV (0.9%), where the percentages are of those energies' mean size. ", "method": "Plane-wave PAW DFT in our DFT code. rev-vdW-DF2 made the structures and vibrations, from starts that learned potentials proposed, and r²SCAN+rVV10, optB88-vdW and RPBE are single points on those structures. optB88-vdW is close kin to rev-vdW-DF2, so their agreement shows little. RPBE has no dispersion, so it binds large fragments too weakly, to the slab and to each other. A star marks what is adsorbed. Energies are electronic, with no zero-point energy unless they say so. PET-MAD ran with D3 dispersion. The slab is Mo64, with its lowest 32 atoms held, in a cell of 1.12 nm² by 25 Å, with a dipole correction. Its k-mesh is 2×2 shifted for structures and 3×3 for energies, which are extrapolated from a Gaussian smearing of 0.2 eV. Each energy had a search for lower electronic states. rev-vdW-DF2's also tested for a magnet, and the other methods have spin only where it found one. In a bond or a structure the slab's atoms are marked (s) and the layer's (l), and z is from the slab's highest atom under the layer alone. Atoms count as bonded within 1.22 times the sum of their covalent radii plus 0.1 Å, and hollows of different stacking aren't told apart. Wavenumbers are with the slab held still, so by the reduced mass the stretch of a bond to one of its atoms is too low, by up to about half where that atom is much the lighter. The layer is held still too, so the stretch of a heavy atom's bond to one of its light atoms can be several times too low. The layer's copies are spectators, and whatever the equation names is added to them. Every structure has that same count, which stay whole on the slab but are arranged anew, and its energy is taken against the layer alone, as its own search arranged it, which needn't be the lowest way. What is added can squeeze the spectators into the rest of a small cell, which can cost more than on a wide face at this coverage. Only a metal atom that is added, bare or in a complex, may bond to spectators, and not if one of its ligands is their like. Any other bond to one counts as another species, and so as another step. Whether such a layer would form, or last at a process's temperature, isn't tested here.", "the_layer_alone_in_rev-vdW-DF2": {"copies_by_their_bonds": {"Br to 3 Mo": 6}}, "known_errors": ["Against 9 binding energies of H, O and small molecules on Ru, Rh and Ir, derived from measurements, the mean absolute error was 0.33 eV (29% of the mean size) in rev-vdW-DF2, 0.49 (43%) in r²SCAN+rVV10, 0.33 (29%) in optB88-vdW and 0.29 (25%) in RPBE. In rev-vdW-DF2, all of them were too strong. RPBE's error is mostly that of NH₃ and two alkanes, which it binds too weakly or not at all. In rev-vdW-DF2, 7 differences between them of over 0.2 eV (0.61 on average) were 25% off, and 100% had the right sign. So rev-vdW-DF2 missed our pass mark (0.2 eV and 25%, with differences under 50% off and 85% right in sign). Trends between faces are barely tested. No measured case had a halogen, a precursor or a large ligand, or was on Mo or a compound.", "That check is of clean faces. Among spectators only two values were checked, water's binding among O on Ru and CO's barrier to burning among O on Rh (with 0.44 of a layer, against the measured 0.5), and the mean absolute error was 0.18 eV (20% of the mean size) in rev-vdW-DF2, 0.33 (37%) in r²SCAN+rVV10, 0.18 (21%) in optB88-vdW and 0.27 (30%) in RPBE. These are too few for a pass.", "A lower arrangement may exist. A fragment that is no step's reactant has seldom had such a start.", "Of 161 random states and tops on covered faces, a search twice as long from another seed found one lower by over 0.1 eV for 29 (18%), by 1.12 eV at most, and only a higher one for 25. It found one for 1 of the 2 that had none.", "In 14 random cases with no spin in the narrower cells, VASP's r²SCAN+rVV10 gave the saddles' heights over their two ends within 0.008 eV of this program's on average (1.0% of their mean size), and 0.04 eV at worst."], "search": "The learned potential PET-MAD relaxed 72 starts, and then 32 changes to the lowest. Another learned potential relaxed the lowest again. DFT relaxed 4 of the proposed structures.", "reaction": "CH3CH2OH(g) → CH3CH2OH*", "its_energy_eV": {"covered": {"rev-vdW-DF2": -0.76, "r²SCAN+rVV10": -0.9, "optB88-vdW": -0.83, "RPBE": 0.03, "range": "0.93 eV, 148% of their mean size (0.14 eV without RPBE)", "signs": "too near zero to tell"}, "clean": {"rev-vdW-DF2": -0.92, "r²SCAN+rVV10": -1.08, "optB88-vdW": -0.96, "RPBE": -0.14}}, "rise_from_the_clean_face_eV": {"rev-vdW-DF2": 0.17, "r²SCAN+rVV10": 0.18, "optB88-vdW": 0.13, "RPBE": 0.17, "range": "0.05 eV, 31% of their mean size (0.05 eV without RPBE)", "signs": "agree"}, "in_rev-vdW-DF2": {"bonded": "O to 1 Mo", "bonded_on_the_clean_face": "O to 2 Mo", "bonds_to_the_slab_Å": {"O8–Mo(s)": [2.22]}, "own_bonds_Å": {"C1–H2": 1.1, "C1–H3": 1.1, "C1–H4": 1.1, "C1–C5": 1.51, "C5–H6": 1.1, "C5–H7": 1.1, "C5–O8": 1.46, "O8–H9": 0.98}, "bader_charge_e": 0.01, "bader_charges_e": {"C1": 0.03, "H2": 0.02, "H3": 0.01, "H4": -0.0, "C5": 0.44, "H6": 0.04, "H7": 0.02, "O8": -1.11, "H9": 0.56}, "work_function_eV": {"the_layer_alone": 4.43, "with_it": 3.81}, "wavenumbers_cm-1": "40 59 86 97 153 188 261 357 456 788 848 993 1034 1092 1219 1292 1342 1365 1436 1437 1454 2940 2947 3000 3018 3027 3532", "to_the_nearest_spectators_Å": ["H7–Br(l) 3.14", "H6–Br(l) 3.20", "H2–Br(l) 3.32"], "structure_Å": "C1 0.00 0.00 4.57; H2 -0.94 0.53 4.36; H3 0.50 0.50 5.41; H4 -0.23 -1.03 4.89; C5 0.90 0.01 3.36; H6 1.12 1.03 3.01; H7 1.86 -0.51 3.53; O8 0.23 -0.62 2.23; H9 0.01 -1.55 2.43; Mo(s) 0.43 -0.46 0.02; Br(l) 4.41 0.56 2.07; Br(l) 2.42 3.80 2.10; Br(l) -1.68 2.80 2.06"}, "run_times": ["a search for a fragment's layers with the learned potential PET-MAD (78 atoms): 1,186 s on 16 vCPUs (AMD EPYC).", "anneals by molecular dynamics, and relaxations with a learned potential, and not DFT (70 atoms): 137 s on one shared H100.", "relaxations with a learned potential, and not DFT, 2 runs (70 to 79 atoms): 1 to 2 s each on one shared H100.", "rev-vdW-DF2 relaxation of a slab in our DFT code, 9 runs (70 to 79 atoms): 35 to 594 s each on 16 vCPUs (AMD EPYC, Intel Xeon).", "rev-vdW-DF2 single point on a slab in our DFT code, with a search for lower electronic states, 4 runs (70 to 79 atoms): 18 to 619 s each on 16 vCPUs (AMD EPYC, Intel Xeon).", "a search for a fragment's poses with the learned potential PET-MAD (73 atoms): 307 s on 16 vCPUs (AMD EPYC).", "a search for a fragment's poses among spectators with the learned potential PET-MAD (79 atoms): 335 s on 16 vCPUs (AMD EPYC).", "r²SCAN+rVV10 single point on a slab in our DFT code, with a search for lower electronic states, 2 runs (70 to 79 atoms): 139 to 194 s each on 16 vCPUs (AMD EPYC, Intel Xeon).", "optB88-vdW single point on a slab in our DFT code, with a search for lower electronic states, 2 runs (70 to 79 atoms): 65 to 92 s each on 16 vCPUs (AMD EPYC, Intel Xeon).", "RPBE single point on a slab in our DFT code, with a search for lower electronic states, 2 runs (70 to 79 atoms): 48 to 112 s each on 16 vCPUs (Intel Xeon).", "rev-vdW-DF2 force constants of an adsorbate by finite differences in our DFT code, 2 runs (79 atoms): 733 to 1,342 s each on 16 vCPUs (AMD EPYC, Intel Xeon)."]}